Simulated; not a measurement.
{"formula": "Sr5NbN4F2", "space_group": "Amm2", "property": "effective masses", "method": {"name": "r²SCAN without spin–orbit coupling or phonons, as the bare bands' conductivity masses, averaged over each edge's carriers at 300 K", "program": "The DFT code and BoltzTraP2 26.3.1", "known_error": "We have no test on magnets, whose masses depend strongly on the functional."}, "notes": ["A carrier's mass is the harmonic mean over directions.", "The distance to the next band is the least at one k-point, among the states within 0.1 eV of the edge.", "The moments are held in their order, which a real crystal may have lost at 300 K. Another order, even of nearly the same energy, can halve or double a heavy mass.", "The remaining notes are on the crystal's structure and ground state.", "r²SCAN can choose the wrong magnetic order, or give one to a crystal that really has none."], "values": {"electron_mass_mₑ": 1.2, "electron_masses_by_direction_mₑ": {"along c": 0.9, "along b": 1.0, "along a": 3.1}, "electron_density_of_states_mass_mₑ": 1.3, "effective_density_of_conduction_states_at_300_K_per_cm3": 3.6e+19, "distance_to_the_next_conduction_band_of_its_spin_eV": 0.35, "hole_mass_mₑ": 1.4, "hole_masses_by_direction_mₑ": {"along c": 0.86, "along b": 1.2, "along a": 5.0}, "hole_density_of_states_mass_mₑ": 1.4, "effective_density_of_valence_states_at_300_K_per_cm3": 4.2e+19, "distance_to_the_next_valence_band_of_its_spin_eV": 1.71}, "structure": {"cell": {"a": 7.379, "b": 10.075, "c": 6.094}, "sites": [["Sr", "2a", 0, 0, 0], ["Sr", "8f", 0.2716, 0.1768, 0.4974], ["Nb", "2b", 0.5, 0, 0.0069], ["N", "4c", 0.2867, 0, 0.1982], ["N", "4e", 0.5, 0.1602, 0.8193], ["F", "4d", 0, 0.2267, 0.7985]], "relaxed_in": "r²SCAN", "starting_structure": "a calculated one from the Alexandria database"}, "ground_state": {"method": "r²SCAN", "program": "dft", "energy_above_hull_meV_per_atom": 72, "magnetic_order": "antiferromagnetic"}, "notes_on_the_results": {"notes": ["The magnetic cell is twice as large as the crystal's primitive cell. That folds the bands, so the next band can be the same one, brought from another wavevector.", "The remaining notes are on the crystal's structure and ground state.", "Each spin is spread over several atoms or lies between them. The spin density's absolute value adds up to 0.93 μB per formula unit, and the moments within atomic spheres, without their signs, to 0.15. The state that counts as parallel spins has a net moment of 1.00 μB per formula unit."]}, "run_times": {"this_property": ["r²SCAN single point with band energies (24 atoms, 90 k-points, bands at 30 k-points, spin-polarised): 4.8 min on 4 vCPUs (Intel Xeon).", "r²SCAN single point with band energies, 4 runs (24 atoms, 90 k-points, spin-polarised): from 1.7 min (bands at 186 k-points) to 5.2 min (bands at 320 k-points) on 16 vCPUs (Intel Xeon), summing to 12 min.", "BoltzTraP2, band interpolation and Boltzmann transport (24 atoms, 6 bands, 425 irreducible k-points): 7 s on 4 vCPUs (AMD EPYC).", "Together these used 3.4 vCPU-hours."]}}